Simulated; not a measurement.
{"formula": "Mn14FeCo", "space_group": "P4/mmm", "property": "electric field gradients and quadrupole couplings", "method": {"name": "r²SCAN", "program": "dft", "known_error": "In our tests on 74 crystals, none a known magnet or with a U, 83 quadrupole couplings lay typically 10% from the measured ones, but small ones can be far off, and in four salts with nearly degenerate d orbitals Fe's Mössbauer splittings were mostly 1.6 to 3 times too large."}, "notes": ["The gradients are for atoms at rest. Vzz is the tensor's principal value of largest size. A coupling is the size of eQVzz/h, for the isotope's tabulated quadrupole moment Q (Stone, IAEA, INDC(NDS)-0833, 2021). A site's number counts its element's sites in the structure's order.", "The gradients are those of the magnetic state, whose order, uneven filling of the orbitals or slight distortion can give a site a gradient or an asymmetry that the structure's symmetry forbids. Where it makes a site's atoms differ, the largest is given. An NQR line leaves out the hyperfine field of that order, which would split it.", "The remaining notes are on the crystal's structure and ground state.", "r²SCAN puts the magnetic metals Cr, Fe and Co too low in energy beside many of their compounds, so one that has been made can seem unstable, most of all where that element is among its competing phases.", "A non-collinear magnetic order, of which none was calculated, may be lower.", "r²SCAN can give a metal moments that are too large, or that the real one lacks, and can choose the wrong order.", "r²SCAN's large moments on Mn made several metals' volumes over 5% too large in our tests."], "caution": "The crystal's structure or ground state is in some doubt; see the notes after the results.", "structure": {"cell": {"a": 5.495, "c": 7.287}, "sites": [["Mn", "1a", 0, 0, 0], ["Mn", "1c", 0.5, 0.5, 0], ["Mn", "2e", 0, 0.5, 0.5], ["Mn", "2f", 0, 0.5, 0], ["Mn", "8r", 0.2505, 0.2505, 0.259], ["Fe", "1b", 0, 0, 0.5], ["Co", "1d", 0.5, 0.5, 0.5]], "relaxed_in": "r²SCAN", "starting_structure": "a calculated one from the Alexandria database"}, "values": {"sites": {"Mn1": {"Vzz_1e21_V_per_m2": -2.01, "asymmetry": 0.0, "isotope": "55Mn", "quadrupole_coupling_size_MHz": 16.1, "highest_NQR_line_MHz": 4.82}, "Mn2": {"Vzz_1e21_V_per_m2": -1.63, "asymmetry": 0.0, "isotope": "55Mn", "quadrupole_coupling_size_MHz": 13.0, "highest_NQR_line_MHz": 3.91}, "Mn3": {"Vzz_1e21_V_per_m2": -0.29, "asymmetry": 0.66, "isotope": "55Mn", "quadrupole_coupling_size_MHz": 2.35, "highest_NQR_line_MHz": 0.658}, "Mn4": {"Vzz_1e21_V_per_m2": -2.49, "asymmetry": 0.09, "isotope": "55Mn", "quadrupole_coupling_size_MHz": 19.8, "highest_NQR_line_MHz": 5.94}, "Mn5": {"Vzz_1e21_V_per_m2": 1.91, "asymmetry": 0.31, "isotope": "55Mn", "quadrupole_coupling_size_MHz": 15.3, "highest_NQR_line_MHz": 4.5}, "Fe": {"Vzz_1e21_V_per_m2": -9.3, "asymmetry": 0.0}, "Co": {"Vzz_1e21_V_per_m2": -0.72, "asymmetry": 0.0, "Vzz_axis": "along c", "isotope": "59Co", "quadrupole_coupling_size_MHz": 7.28, "highest_NQR_line_MHz": 1.56}}}, "ground_state": {"method": "r²SCAN", "program": "dft", "energy_above_hull_meV_per_atom": 59, "magnetic_order": "ferrimagnetic"}, "notes_on_the_results": {"notes": ["By Löwdin's projections, Co's d orbitals hold 7.87 electrons, and dxy + dx²−y² − (dxz + dyz)/2 − dz² is +0.05, with z along the axis of Vzz. These counts move charge from anions to cations, so they compare only between sites with like neighbours, and to about 0.03 electron. A positive imbalance makes Vzz more positive, but uneven p orbitals, which aren't counted, often outweigh it.", "At Mn1, Mn2, Mn3, Mn4, Mn5 and Fe, a coarser mesh of k-points may change the gradient by up to a quarter, or by 0.04 × 10²¹ V/m² where it is small.", "The remaining notes are on the crystal's structure and ground state.", "The crystal's relaxation began in space group Cmmm with 16 atoms in the primitive cell, and ended within 0.03 Å of the higher symmetry of space group P4/mmm.", "Another structure of this formula, one from Alexandria in space group Cmmm, lies 17 meV per atom below the crystal."]}, "run_times": {"this_property": ["r²SCAN single point with electric field gradients, 2 runs (16 atoms, spin-polarised): 56 s (392 k-points) and 1.9 min (864 k-points) on 16 vCPUs (AMD EPYC).", "r²SCAN single point (16 atoms, 980 k-points, spin-polarised): 2.9 min on 16 vCPUs (AMD EPYC).", "Together these used 93 vCPU-minutes."]}}